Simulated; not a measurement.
{"formula": "Sr6BiFe(BO3)6", "space_group": "R-3", "property": "refractive index and optical absorption", "method": {"name": "r²SCAN+U by independent particles, moved to HSE06's gap, without excitons, local fields, phonons or spin–orbit coupling", "program": "dft", "known_error": "We have no test on magnets, and in our tests on 54 other crystals with direct gaps over 1.2 eV, it missed the refractive index measured below the gap by 3% on average."}, "notes": ["In a magnet one shift for all transitions is crude, and those within an ion's own shell, which colour many such crystals, are missing. If p, d or f levels of Bi form a band edge, spin–orbit coupling mixes them, which can brighten a weak or forbidden transition, though not one that parity forbids.", "The onsets share the error of HSE06's gap. In our tests on 44 magnetic insulators of 3d metals, HSE06 missed the measured gap, mostly an edge of absorption, by 0.7 eV on average, and was usually too wide.", "Coordinates of k are in the reciprocal axes of the conventional cell.", "The remaining notes are on the crystal's structure and ground state.", "In our tests on oxides, the gap in r²SCAN with a U missed measured ones by 0.5 eV on average, and was about as often too wide as too narrow.", "r²SCAN+U can choose the wrong magnetic order, or give one to a crystal that really has none."], "caution": "The crystal's structure or ground state is in some doubt; see the notes after the results.", "values": {"refractive_index_at_long_wavelengths": 1.81, "electronic_permittivity": 3.29, "refractive_index_at_589_nm": 1.85, "refractive_index_at_589_nm_by_polarisation": {"across c": 1.83, "along c": 1.87}, "birefringence_at_long_wavelengths": 0.032, "birefringence_at_589_nm": 0.036, "abbe_number": 32, "onset_of_direct_absorption_at_1_per_μm_eV": 3.7, "onset_above_band_gap_eV": 0.43, "onset_of_direct_absorption_at_10_per_μm_eV": 4.69, "direct_absorption_at_589_nm_per_μm": 0, "efficiency_of_an_ideal_solar_cell_0.5_μm_thick_by_direct_absorption_percent": 0.7}, "structure": {"cell": {"a": 12.272, "c": 9.237}, "sites": [["Sr", "18f", 0.0428, 0.4706, 0.3056], ["Bi", "3a", 0, 0, 0], ["Fe", "3b", 0, 0, 0.5], ["B", "18f", 0.0573, 0.1951, 0.2435], ["O", "18f", 0.004, 0.2613, 0.1915], ["O", "18f", 0.0349, 0.8678, 0.156], ["O", "18f", 0.0433, 0.1588, 0.3876]], "relaxed_in": "r²SCAN+U (U = 2.5 eV on Fe)", "starting_structure": "a calculated one from the Materials Cloud three-dimensional crystals database, as copied in the data set Massive Atomic Diversity"}, "ground_state": {"method": "r²SCAN+U", "program": "dft", "energy_above_hull_meV_per_atom": 0, "magnetic_order": "ferromagnetic", "kind_of_order_is_decided_in_this_method": false}, "notes_on_the_results": {"notes": ["Every transition is moved up by 0.89 eV, which makes the least direct gap 3.30 eV, as in HSE06. The band gap in HSE06 is 3.27 eV, and without phonons nothing is absorbed between the two.", "The transition across r²SCAN+U's least direct gap, at a point near k = (0.96, −0.91, 0.09), is forbidden or nearly so: its Kane energy 2|p|²/m is under 0.01 eV. The first transition at that point whose mean Kane energy is 1 eV or more lies 2.57 eV higher.", "Direct absorption that is under 1 per μm, but can still matter in a thick piece, begins at the least direct gap of 3.30 eV.", "The polarisations' onsets lie close together: their spread, from where one reaches 1 per μm to where all do, is 0.02 eV.", "Up to 10 eV, the mean ε₂, smoothed, has 5 peaks, of which the lowest in energy and the most prominent are 0.47 at 3.9 eV, 1.3 at 4.8 eV, 2.3 at 6.0 eV and 2.6 at 8.0 eV.", "The remaining notes are on the crystal's structure and ground state.", "The magnetic order is undecided, since the lowest states are too close to rank with confidence. The spins lie 7.7 Å or more apart and hardly couple, so they would be paramagnetic at all but the lowest temperatures."]}, "run_times": {"this_property": ["HSE06 single point with band energies (32 atoms, 3×3×3 k-mesh, bands at 3 k-points, spin-polarised): 75 s on 16 vCPUs (AMD EPYC).", "r²SCAN+U single point with independent-particle optics, 2 runs (32 atoms, 100 k-points, spin-polarised): 34 s (1 k-point for the optics, 80 empty bands) and 27 min (125 empty bands) on 16 vCPUs (AMD EPYC).", "Together these used 7.7 vCPU-hours."]}}